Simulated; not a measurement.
{"property": "how strain changes a point defect's energies", "host": "fcc Al", "formula": "Al", "defect": "Ge on a site of Al", "symbol": "Ge_Al", "method": "Plane-wave PAW DFT, in a supercell of 108 sites with 8×8×8 k-points, Methfessel–Paxton smearing of 0.2 eV and the defect's own symmetry, at 0 K and without vibrations, dispersion or spin–orbit coupling. It started on that site and was rattled and relaxed, and no other site was searched. PBEsol relaxed the atoms to 0.005 eV/Å without strain, and to 0.01 at each strain of the series. r²SCAN and RPBE each moved the atoms again, without strain. Each method has its own lattice and elastic constants, and its cutoff's middle is 390 eV in PBEsol, 450 eV in r²SCAN and 390 eV in RPBE. Each relaxed cell was searched for lower electronic states of that symmetry. A strained one starts from the unstrained structure and magnetic order, so another form may come lower under strain. Dipoles come from the stress less the perfect supercell's, averaged over the defect's own symmetry.", "known_error": "On about 4×4×4 k-points the main method (PBEsol, or RPBE in Fe, Co and Ni) missed 63 measured volumes of solutes and vacancies in elemental metals by just over 25% of their mean size on average, with every clear sign right, which narrowly fails a mark that was set beforehand. It was worst in iron and for both vacancies that were checked, whose contractions came out about twice the measured ones. No compound was checked. The series' departures from straight lines depend on the k-mesh, and are unsure.", "definitions": "Strain and stress are positive in tension. The conventional cell's a lies along x and its b in the plane of x and y, and tensors are listed as xx, yy, zz, yz, xz and xy. The elastic dipole is minus the formation energy's slope in the strain, with the atoms' chemical potentials fixed. The relaxation volume is that energy's slope in the pressure, where 1 Å³ is 6.24 meV/GPa. It's the crystal's change of volume at a fixed number of sites. An atom's listed neighbours are only its nearest, and may leave out bonds that are over about a tenth longer. Under biaxial strain the crystal is a film on the named plane with a free face, and under uniaxial stress a bar along the named direction with free sides, both by linear elasticity.", "notes": [], "host_crystal": {"space_group": "Fm-3m", "a_b_c_Å": {"PBEsol": [4.015, 4.015, 4.015], "r²SCAN": [3.994, 3.994, 3.994], "RPBE": [4.065, 4.065, 4.065]}, "volume_per_atom_Å3": {"PBEsol": 16.18, "r²SCAN": 15.93, "RPBE": 16.8}, "bulk_modulus_GPa": {"PBEsol": 82, "r²SCAN": 92, "RPBE": 76}, "elastic_constants_in_PBEsol_GPa": {"C11": 118, "C12": 64, "C44": 36}}, "structure_in_PBEsol": {"point_group_within_0.04_Å": "m-3m", "in_words": "One Ge has 12 Al at 2.85 Å, and lies on a site of Al, which in the perfect crystal has 12 neighbours at a mean 2.84 Å.", "nearest_atoms_Å": ["Ge 0.00 0.00 0.00", "Al 2.02 2.02 0.00", "Al 2.02 0.00 2.02", "Al 2.02 0.00 -2.02", "Al -2.02 2.02 0.00", "Al -2.02 -2.02 0.00", "Al 0.00 -2.02 -2.02", "Al -2.02 0.00 2.02", "Al 0.00 2.02 2.02", "Al 0.00 -2.02 2.02", "Al 2.02 -2.02 0.00", "Al -2.02 0.00 -2.02", "Al 0.00 2.02 -2.02"]}, "Bader_charges_and_volumes_in_PBEsol": "Ge -1.11 e and 22.1 Å³", "elastic_dipole_eV": {"PBEsol": [0.9, 0.9, 0.9, 0.0, 0.0, 0.0], "r²SCAN": [1.0, 1.0, 1.0, 0.0, 0.0, 0.0], "RPBE": [1.2, 1.2, 1.2, 0.0, 0.0, 0.0]}, "relaxation_volume_Å3": {"PBEsol": 1.8, "r²SCAN": 1.8, "RPBE": 2.6}, "slopes_of_the_formation_energy": {"meV_per_%_of_biaxial_strain": {"(1 1 1)": {"PBEsol": -10, "r²SCAN": -12, "RPBE": -13}}, "meV_per_%_of_strain_under_uniaxial_stress": {"[1 0 0]": {"PBEsol": -3, "r²SCAN": -4, "RPBE": -4}}}, "agreement_of_the_methods": "Each of the defect's volumes and slopes has 3 methods. Of the 2 that aren't close to zero, they agree on every sign, and their range is a median 26% of the largest size.", "series_in_PBEsol": {"hydrostatic_pressure": {"volume_change_%": [-1.5, 0.0, 1.5], "pressure_GPa": [1.28, 0.0, -1.19], "defect": {"change_in_formation_energy_meV": [14, 0, -14], "mean_distance_from_Ge_to_its_12_nearest_Al_Å": [2.839, 2.853, 2.867]}}, "biaxial_strain_on_(1 1 1)": {"strain_%": [-2.0, -1.0, 0.0, 1.0, 2.0], "stress_GPa": [-3.16, -1.48, 0.0, 1.28, 2.36], "volume_change_per_unit_strain": 1.12, "defect": {"change_in_formation_energy_meV": [20, 11, 0, -9, -20], "mean_distance_from_Ge_to_its_12_nearest_Al_Å": [2.832, 2.842, 2.853, 2.864, 2.876]}}, "uniaxial_stress_along_[1 0 0]": {"strain_%": [-1.0, 0.0, 1.0], "stress_GPa": [-0.74, 0.0, 0.73], "volume_change_per_unit_strain": 0.3, "defect": {"change_in_formation_energy_meV": [3, 0, -2], "mean_distance_from_Ge_to_its_12_nearest_Al_Å": [2.85, 2.853, 2.856]}}}, "run_times": ["PBEsol relaxation, in the DFT code (108 atoms): 12 s on 16 vCPUs (AMD EPYC).", "PBEsol relaxation and search for lower states of the perfect supercell, in the DFT code (108 atoms): 41 s on 16 vCPUs (AMD EPYC).", "PBEsol relaxation and search for lower states, in the DFT code (108 atoms): 423 s on 16 vCPUs (Intel Xeon).", "PBEsol relaxations and searches for lower states under strain of the perfect supercell, in the DFT code, 3 runs (108 atoms): 75 to 304 s each on 16 vCPUs (AMD EPYC).", "PBEsol relaxations and searches for lower states under strain, in the DFT code, 3 runs (108 atoms): 603 to 2,849 s each on 16 vCPUs (Intel Xeon).", "r²SCAN relaxation and search for lower states of the perfect supercell, in the DFT code (108 atoms): 57 s on 16 vCPUs (AMD EPYC).", "r²SCAN relaxation and search for lower states, in the DFT code (108 atoms): 390 s on 16 vCPUs (Intel Xeon Platinum 8259CL).", "RPBE relaxation and search for lower states of the perfect supercell, in the DFT code (108 atoms): 39 s on 16 vCPUs (AMD EPYC).", "RPBE relaxation and search for lower states, in the DFT code (108 atoms): 260 s on 16 vCPUs (Intel Xeon)."]}